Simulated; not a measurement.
{"formula": "BaYAuTe3", "space_group": "Cmcm", "property": "large polarons", "method": {"name": "r²SCAN+rVV10, by Fröhlich's model and Feynman's solution of it, from the band masses, the Born charges and the vibrations at Γ, with the response to a field in r²SCAN", "program": "dft", "known_error": "In our tests on six simple semiconductors and halides, the electrons' coupling lay within 20% of the value that follows from measurements in five (listed by Devreese, arXiv:cond-mat/0004497) and was half of it in CuCl (whose measured phonon we took from memory), and holes, edges of d or f bands and compounds of Pb, Bi or Po weren't tested."}, "notes": ["Spin–orbit coupling is left out. Where an edge is made of the levels of Au or Te, other than s levels, it can change that carrier's mass severalfold, and the other values change with the mass.", "Masses are in electron masses, at the polar phonons' energy from each band edge, and α is the Fröhlich coupling. The model leaves out short-range forces, which can trap a carrier whatever its α.", "Here k is in the reciprocal vectors of the cell that is given.", "The remaining notes are on the crystal's structure and ground state.", "Without spin–orbit coupling, a narrow gap in r²SCAN+rVV10 of a compound of Sb, Te, Hg or Tl can be too wide as well as too narrow.", "With spin–orbit coupling a gap in r²SCAN+rVV10 is usually too narrow, so it needn't be nearer the real one than the gap without."], "caution": "Some of these results are doubtful; see the notes after them.", "values": {"electron_frohlich_coupling": null, "electron_polaron_binding_meV": null, "electron_polaron_mass_m_e": null, "hole_frohlich_coupling": null, "hole_polaron_binding_meV": null, "hole_polaron_mass_m_e": null, "mean_longitudinal_polar_phonon_meV": null}, "structure": {"cell": {"a": 4.456, "b": 14.927, "c": 11.406}, "sites": [["Ba", "4c", 0, 0.2424, 0.25], ["Y", "4a", 0, 0, 0], ["Au", "4c", 0, 0.5359, 0.25], ["Te", "4c", 0, 0.9213, 0.25], ["Te", "8f", 0, 0.3597, 0.5506]], "relaxed_in": "r²SCAN+rVV10", "starting_structure": "a calculated one from the Alexandria database"}, "ground_state": {"method": "r²SCAN+rVV10", "program": "dft", "energy_above_hull_meV_per_atom": 0, "magnetic_order": "none"}, "notes_on_the_results": {"notes": ["A vibration at Γ is too near zero to tell whether the crystal would distort. It lies at 13i cm⁻¹, and its kinetic energy is 59% Au, 28% Te and 12% Y.", "ε∞ is 8.84. What follows is for the undistorted crystal, and leaves out any vibration that stays imaginary with the long wave's own field. By the others, 1/ε∞ − 1/ε₀, as a mean over directions, is 0.0560. The longitudinal polar modes that screen most lie between 11 and 22 meV. Of all this, only ε∞ counts as a value.", "Electrons, at the zone-boundary point k = (0, 1, 0): the conductivity mass is 0.80, and α uses ⟨√m⟩² = 0.97. Summed over the polar modes, α is 1.59, and with a mean phonon of 17 meV the length √(ħ/2mω) is 15.1 Å. The polaron is bound by 28.1 meV, and its mass is 1.2. With the band's anisotropy, the coupling is taken to add to the polaron's mass as α = 1.96 would in a round band. By direction and band, the masses run from about 0.38 to 2.8 or more, so one mass stands for them only roughly. None of these numbers for the electrons counts as a value, since the crystal may distort.", "Holes, at Γ: the conductivity mass is 0.30, and α uses ⟨√m⟩² = 0.37. Summed over the polar modes, α is 0.98, and with a mean phonon of 17 meV the length √(ħ/2mω) is 24.5 Å. The polaron is bound by 17.2 meV, and its mass is 0.38. With the band's anisotropy, the coupling is taken to add to the polaron's mass as α = 1.19 would in a round band. By direction and band, the masses run from about 0.14 to 0.75 or more, so one mass stands for them only roughly. None of these numbers for the holes counts as a value, since the crystal may distort.", "With so narrow a calculated gap, ε∞ and a light band's mass can be far off, and the polarons' values with them."]}, "run_times": {"this_property": ["r²SCAN+rVV10 finite-difference Γ-point phonons with their ground state, 2 runs (12 atoms): 2.2 min (81 k-points) and 6.5 min (288 k-points) on 16 vCPUs (Intel Xeon).", "r²SCAN DFPT permittivity and Born charges with their ground state (12 atoms, 81 k-points, further k-points of its own for the field's response): 64 s on 16 vCPUs (AMD EPYC).", "r²SCAN+rVV10 single point with band energies, 2 runs (12 atoms, 81 k-points, bands at 56 k-points): 13 to 20 s each on 16 vCPUs (Intel Xeon).", "Together these used 2.8 vCPU-hours."]}}